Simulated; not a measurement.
{"formula": "YSbO4", "space_group": "P2_1/c", "property": "effective masses", "method": {"name": "r²SCAN without spin–orbit coupling or phonons, as the bare bands' conductivity masses, averaged over each edge's carriers at 300 K", "program": "The DFT code and BoltzTraP2 26.3.1", "known_error": "We have no test on bands as narrow as its holes', whose masses depend strongly on the functional, and whose real carriers often hop as small polarons, while in our tests the electrons' masses of 12 semiconductors were 8% off HSE06's."}, "notes": ["A carrier's mass is the harmonic mean over directions.", "The distance to the next band is the least at one k-point, among the states within 0.1 eV of the edge.", "Coordinates of k are in the reciprocal axes of the conventional cell.", "The remaining notes are on the crystal's structure and ground state.", "The gap in r²SCAN is typically 20 to 30% too narrow, by our tests."], "values": {"electron_mass_mₑ": 0.56, "electron_masses_by_direction_mₑ": {"along b": 0.48, "at 2° from the normal to the ab plane": 0.56, "at 2° from a": 0.67}, "electron_density_of_states_mass_mₑ": 0.54, "effective_density_of_conduction_states_at_300_K_per_cm3": 1e+19, "conduction_bottom_at": "Γ", "distance_to_the_next_conduction_band_eV": 1.57, "hole_mass_mₑ": 5.9, "hole_masses_by_direction_mₑ": {"along b": 5.0, "at 5° from [101]": 5.4, "at 6° from [10−1]": 8.0}, "hole_density_of_states_mass_mₑ": 7.3, "effective_density_of_valence_states_at_300_K_per_cm3": 4.9e+20, "valence_top_at": "near k = (0.27, 0, −0.52)", "distance_to_the_next_valence_band_eV": 0.0}, "structure": {"cell": {"a": 7.585, "b": 5.345, "c": 7.482, "beta": 98.85}, "sites": [["Y", "4e", 0.1457, 0.2253, 0.3903], ["Sb", "4e", 0.3368, 0.7313, 0.1935], ["O", "4e", 0.1144, 0.5237, 0.1745], ["O", "4e", 0.1776, 0.0095, 0.1203], ["O", "4e", 0.3304, 0.6213, 0.9395], ["O", "4e", 0.4338, 0.0929, 0.8068]], "relaxed_in": "r²SCAN", "starting_structure": "a calculated one from the Alexandria database"}, "ground_state": {"method": "r²SCAN", "program": "dft", "energy_above_hull_meV_per_atom": 0, "magnetic_order": "none"}, "run_times": {"this_property": ["r²SCAN single point with band energies, 5 runs (24 atoms, 32 k-points): from 10 s (bands at 55 k-points) to 29 s (bands at 290 k-points) on 16 vCPUs (AMD EPYC), summing to 1.8 min.", "r²SCAN single point with band energies (24 atoms, 32 k-points, bands at 1 k-point): 13 s on 4 vCPUs (AMD EPYC).", "BoltzTraP2, band interpolation and Boltzmann transport (24 atoms, 9 bands, 501 irreducible k-points): 8 s on 4 vCPUs (AMD EPYC).", "Together these used 30 vCPU-minutes."]}}